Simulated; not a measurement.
{"formula": "LaCo5", "space_group": "P6/mmm", "property": "relaxed structure and formation energy", "method": {"name": "r²SCAN", "program": "dft", "known_error": "On magnetic metals in our tests, it missed measured formation enthalpies by 0.08 eV per atom and volumes by 2% on average. Its competing phases and elements may have used any of our builds. Put on one zero, their energies agreed within 0.13 meV per atom in nine of ten, but about one magnetic run in fifty ended in another state."}, "notes": ["A learned potential took the relaxation's first steps, and DFT finished it. No distortion of lower symmetry was looked for, except any that an order of spins or orbitals brings, so the crystal may be unstable against one.", "The hull is built from a list of measured and predicted phases of these elements, in the same method. Most of those were relaxed by a learned potential and then loosely by DFT, which in a few left the potential's cell as it was.", "In our tests the cohesive energies of 22 transition metals missed by 0.4 eV per atom on average, and a compound carries its elements' errors in proportion.", "The states at the Fermi level are averaged over about 0.1 eV.", "A label such as Co1 counts that element's sites, in the structure's order.", "The formation energy is relative to double hcp La and ferromagnetic fcc Co (lower in r²SCAN than its usual form).", "r²SCAN puts the magnetic metals Cr, Fe and Co too low in energy beside many of their compounds, so one that has been made can seem unstable, most of all where that element is among its competing phases. In our tests, the formation energies of CoSb, Co₂P, Zr₂Co, HfCo₂, FeGe, FeSi and Cr₃Si lay about 0.1 to 0.2 eV per atom above measured ones, but those of Pt's alloys with Cr or Fe (CrPt₃, FePt, FePt₃ and Fe₃Pt) lay about as far below.", "r²SCAN can give a metal moments that are too large, or that the real one lacks, and can choose the wrong order."], "caution": "Some of these results are doubtful; see the notes after them.", "values": {"formation_energy_eV_per_atom": 0.041, "energy_above_hull_meV_per_atom": 66, "cohesive_energy_eV_per_atom": 4.55, "band_gap_eV": 0.0, "states_at_fermi_level_per_eV_per_atom": 0.77, "unenhanced_sommerfeld_coefficient_mJ_per_K2_per_mol_of_atoms": 1.83, "density_g_per_cm3": 8.13, "volume_Å3_per_atom": 14.75, "magnetic_order": "ferromagnetic", "kind_of_order_is_decided_in_this_method": true, "net_moment_μB_per_formula_unit": 7.9, "dimensions_of_bonding": 3, "is_polar": false, "nearest_neighbours_Å": {"Co–Co": 2.44, "La–Co": 2.97}, "neighbours": {"La": "18 Co (6 at 2.97 and 12 at 3.22 Å) and 2 La at 3.86 Å", "Co1": "9 Co (6 at 2.44 and 3 at 2.97 Å) and 3 La at 2.97 Å", "Co2": "8 Co (4 at 2.44 and 4 at 2.57 Å) and 4 La at 3.22 Å [icosahedron]"}, "lowest_mixture_of_other_formulas": [{"formula": "LaCo3", "space_group": "R-3m", "share_of_atoms": 0.533, "formation_energy_eV_per_atom": -0.036, "structure_is_from": "Alexandria"}, {"formula": "LaCo13", "space_group": "Fm-3c", "share_of_atoms": 0.467, "formation_energy_eV_per_atom": -0.012, "structure_is_from": "the Materials Project"}], "energy_above_that_mixture_meV_per_atom": 66}, "measured": ["Measured at an unlisted temperature: a = 5.109 Å and c = 3.970 Å (Kuijpers, Journal of the Less-Common Metals 27, 27, 1972; COD 1524765). The relaxed volume is 1.4% smaller.", "The measured net moment is 8.46 μB per formula unit, at 4.2 K, by magnetisation measurements (quoted by Moze et al., Physical Review B, 1996).", "The measured Curie temperature is 840 K (quoted by Shen et al., Journal of Applied Physics, 2011).", "The measured direction of the moments is along c, from hard-axis magnetisation curves (quoted by Patrick and Staunton, arXiv:1910.07436, 2019).", "The measured bulk modulus is 104 GPa, fitted across a slight collapse near 10 GPa, at room temperature, by x-ray diffraction under pressure, on a powder (Stillwell et al., arXiv:1511.03192, 2015).", "The measured slope of the bulk modulus with pressure is 4.3, fitted across a slight collapse near 10 GPa, at room temperature, by x-ray diffraction under pressure, on a powder (Stillwell et al., arXiv:1511.03192, 2015).", "A measured moment includes the orbital part, which a calculation without spin–orbit coupling leaves out.", "Measured: density 7.983 g/cm³ (CaCu5 type, X-ray density).", "Measured: density 8 g/cm³ (CaCu5 type).", "Measured: saturation moment per atom 1.18 μB (CaCu5 type, 4.2 K).", "Measured: volume 14.96 Å³/atom (diffraction)."], "structure": {"cell": {"a": 5.145, "c": 3.861}, "sites": [["La", "1a", 0, 0, 0], ["Co", "2c", "1/3", "2/3", 0], ["Co", "3g", 0.5, 0, 0.5]], "relaxed_in": "r²SCAN", "before_relaxation": {"source": "a measured one from the Crystallography Open Database", "space_group": "P6/mmm", "cell": {"a": 5.109, "c": 3.97}, "sites": [["La", "1a", 0, 0, 0], ["Co", "2c", "1/3", "2/3", 0], ["Co", "3g", 0.5, 0, 0.5]]}}, "notes_on_the_results": {"notes": ["Another structure of this formula, one from the Materials Project in space group Imma, is level with the crystal, and has nearly the same volume.", "The relaxed crystal is itself among the listed phases, one from the Materials Project, and the Materials Project or the COD lists a sample in its space group.", "In its magnetic order, a distortion strains the crystal by up to 2.2% and shifts atoms by up to 0.07 Å, which is averaged out in the structure that is given.", "The search for the ground state has two passes, and its times and messages cover both. That descent is used where it ends clearly lower. The competing phases had no such descent, so a magnetic one may have a lower state too, which would raise the crystal against it.", "The filling of the orbitals can lower the symmetry, and so split sites and k-points that would be equivalent. The space group, polarity and names of k-points here are those of the structure with any slight distortion averaged out. To within 0.01 Å, the relaxed atoms themselves have the space group Cmmm."]}, "run_times": {"relaxation_and_ground_state": ["r²SCAN single point, 7 runs (spin-polarised): from 14 s (6 atoms, 150 k-points) to 3.0 min (6 atoms, 640 k-points, light settings) on 4 vCPUs, summing to 8.1 min.", "r²SCAN relaxation, 3 runs (6 atoms, 640 k-points, spin-polarised): from 67 s (2 steps) to 3.7 min (6 steps) on 4 vCPUs (Intel Xeon), summing to 6.7 min.", "r²SCAN relaxation (6 atoms, 640 k-points, spin-polarised, 14 steps): 6.6 min on 16 vCPUs (AMD EPYC).", "r²SCAN single point, 32 runs: from 6 s (6 atoms, 640 k-points, light settings) to 3.9 min (12 atoms, 504 k-points, spin-polarised) on 4 vCPUs, summing to 31 min.", "r²SCAN single point, 2 runs (12 atoms, 320 k-points, spin-polarised, light settings): 10 to 15 s each on 16 vCPUs (AMD EPYC).", "r²SCAN relaxation (12 atoms, 320 k-points, spin-polarised, 9 steps): 13 s on 16 vCPUs (AMD EPYC).", "r²SCAN relaxation, 2 runs (6 atoms, 960 k-points, spin-polarised): 4 s (5 steps) and 5 s (6 steps) on one H100 GPU.", "r²SCAN relaxation, 11 runs (spin-polarised): from 38 s (6 atoms, 420 k-points, 2 steps) to 16 min (12 atoms, 210 k-points, 16 steps) on 4 vCPUs (Intel Xeon), summing to 40 min.", "r²SCAN search for the lowest filling of the orbitals (6 atoms, 150 k-points, spin-polarised): 26 s on 4 vCPUs (Intel Xeon).", "r²SCAN single point with band energies (6 atoms, 960 k-points, bands at 401 k-points, spin-polarised): 94 s on 4 vCPUs (Intel Xeon).", "Together these used 7.8 vCPU-hours and 9 s of an H100."]}}